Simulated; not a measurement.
{"formula": "C15H10Br2O", "space_group": "P-1", "property": "refractive index and optical absorption", "method": {"name": "r²SCAN+rVV10 by independent particles, moved to HSE06's gap, without excitons, local fields, phonons or spin–orbit coupling", "program": "dft", "known_error": "In our tests on three crystals of molecules or rare-gas atoms the refractive index was 6 to 9% too high, partly because their relaxed cells are denser than the measured ones."}, "notes": ["Local fields, which are strong in a molecule or a molecular ion, would lower the index most along its bonds, and can halve the birefringence, though they hardly changed a carbonate's.", "The onsets rest on HSE06's gap, which is too narrow in such crystals, and leave out excitons, which lower a real edge and so take back much of that error, or reverse it. In our two tests, that gap lay 0.3 and 0.4 eV above the measured edge of absorption.", "Coordinates of k are in the reciprocal axes of the conventional cell.", "The remaining notes are on the crystal's structure and ground state.", "In a crystal of molecules, the gap in r²SCAN+rVV10 was typically 35 to 45% narrower than by G₀W₀ in our tests."], "values": {"refractive_index_at_long_wavelengths": 1.81, "electronic_permittivity": 3.29, "refractive_index_at_589_nm": 1.86, "refractive_index_at_589_nm_by_polarisation": {"at 40° from b": 1.77, "at 33° from a": 1.87, "at 47° from c": 1.94}, "birefringence_at_long_wavelengths": 0.153, "birefringence_at_589_nm": 0.172, "abbe_number": 24, "onset_of_direct_absorption_at_1_per_μm_eV": 4.81, "onset_above_band_gap_eV": 0.05, "onset_of_direct_absorption_at_10_per_μm_eV": 4.87, "direct_absorption_at_589_nm_per_μm": 0, "efficiency_of_an_ideal_solar_cell_0.5_μm_thick_by_direct_absorption_percent": 0.0}, "structure": {"cell": {"a": 5.705, "b": 11.127, "c": 11.67, "alpha": 114.62, "beta": 99.97, "gamma": 99.11}, "sites": [["C", "2i", 0.0118, 0.4705, 0.3041], ["C", "2i", 0.0172, 0.1654, 0.3487], ["C", "2i", 0.0327, 0.4195, 0.6505], ["C", "2i", 0.0839, 0.2848, 0.5965], ["C", "2i", 0.1031, 0.1399, 0.2381], ["C", "2i", 0.1668, 0.2595, 0.4721], ["C", "2i", 0.2899, 0.2752, 0.6935], ["C", "2i", 0.3152, 0.7507, 0.151], ["C", "2i", 0.3392, 0.2103, 0.2535], ["C", "2i", 0.3333, 0.147, 0.663], ["C", "2i", 0.3577, 0.6226, 0.1178], ["C", "2i", 0.4005, 0.3311, 0.4841], ["C", "2i", 0.4436, 0.3896, 0.8036], ["C", "2i", 0.4697, 0.8671, 0.2593], ["C", "2i", 0.4892, 0.3073, 0.3755], ["H", "2i", -0.0129, 0.066, 0.1422], ["H", "2i", 0.0497, 0.3726, 0.2639], ["H", "2i", 0.1661, 0.889, 0.6621], ["H", "2i", 0.2019, 0.7993, 0.3658], ["H", "2i", 0.2158, 0.0571, 0.577], ["H", "2i", 0.2366, 0.5328, 0.0333], ["H", "2i", 0.3277, 0.6374, 0.6138], ["H", "2i", 0.4121, 0.49, 0.8278], ["H", "2i", 0.4328, 0.9664, 0.2842], ["H", "2i", 0.5191, 0.4046, 0.5796], ["O", "2i", 0.1352, 0.8198, 0.4407], ["Br", "2i", 0.033, 0.7678, 0.0513], ["Br", "2i", 0.4657, 0.172, 0.1051]], "relaxed_in": "r²SCAN+rVV10", "starting_structure": "a measured one from the Crystallography Open Database"}, "ground_state": {"method": "r²SCAN+rVV10", "program": "dft", "energy_above_hull_meV_per_atom": 289, "magnetic_order": "none"}, "notes_on_the_results": {"notes": ["Every transition is moved up by 0.78 eV, which makes the least direct gap 4.79 eV, as in HSE06. The band gap in HSE06 is 4.76 eV, and without phonons nothing is absorbed between the two.", "The transition across r²SCAN+rVV10's least direct gap, at the zone-boundary point k = (0, 0, 0.5), is forbidden or nearly so: its Kane energy 2|p|²/m is under 0.01 eV. The first transition at that point whose mean Kane energy is 1 eV or more lies 0.22 eV higher. But absorption is strong just above that gap, so the transition across the least direct gap doesn't describe the edge.", "Some polarisation reaches 1 per μm at 4.79 eV, and at 4.90 eV all of them do, a spread of 0.10 eV. The first polarisation lies nearly perpendicular to the ab plane and the last at 26° from b, 90° apart.", "Up to 12 eV, the mean ε₂, smoothed by 0.1 eV, has peaks of 5.3 at 5.9 eV, 2.8 at 7.6 eV, 2.7 at 9.4 eV and 2.9 at 11.3 eV.", "The remaining notes are on the crystal's structure and ground state.", "Its volume ends 5% smaller than in the measured structure from which it began. The calculation leaves out thermal and zero-point expansion."]}, "run_times": {"this_property": ["HSE06 single point with band energies (56 atoms, 12 k-points, bands at 7 k-points): 26 s on 32 vCPUs (Intel Xeon).", "r²SCAN+rVV10 single point with independent-particle optics (56 atoms, 40 k-points, 20-point k-mesh for the optics, 237 bands, k·p interpolation between the k-points): 41 s on 16 vCPUs (AMD EPYC).", "r²SCAN+rVV10 single point with independent-particle optics (56 atoms, 40 k-points, 1 k-point for the optics, 89 empty bands): 28 s on 16 vCPUs (AMD EPYC).", "Together these used 32 vCPU-minutes."]}}